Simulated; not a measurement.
{"formula": "LuBi2O4Cl", "space_group": "P4/mmm", "property": "band gap", "method": {"name": "HSE06, without phonons or spin–orbit coupling, but for the values that name the coupling", "program": "dft", "known_error": "In our tests on 56 compounds of Tl, Pb or Bi, HSE06 without spin–orbit coupling missed the measured gap by 0.5 eV on average, and was usually too wide."}, "notes": ["The change that spin–orbit coupling makes to the gap is from HSE06 made self-consistent with it.", "In our tests on 16 gaps under 4 eV, HSE06 with the coupling was 0.2 eV narrower than measured on average, and it can be 1 eV narrower in an ionic crystal."], "values": {"band_gap_eV": 2.48, "gap_type": "indirect", "valence_top_at": "R", "conduction_bottom_at": "Γ", "least_direct_gap_eV": 2.77, "least_direct_gap_at": "Γ", "band_gap_with_spin_orbit_eV": 2.28, "least_direct_gap_with_spin_orbit_eV": 2.57}, "structure": {"cell": {"a": 3.83, "c": 8.951}, "sites": [["Lu", "1a", 0, 0, 0], ["Bi", "2h", 0.5, 0.5, 0.2757], ["O", "4i", 0, 0.5, 0.1503], ["Cl", "1b", 0, 0, 0.5]], "relaxed_in": "r²SCAN", "starting_structure": "a measured one from the Crystallography Open Database"}, "ground_state": {"method": "r²SCAN", "program": "dft", "energy_above_hull_meV_per_atom": 0, "band_gap_eV": 1.83, "band_gap_with_spin_orbit_eV": 1.64, "magnetic_order": "none"}, "run_times": {"this_property": ["HSE06 single point with band energies (8 atoms, 72 k-points, bands at 3 k-points): 13 s on 16 vCPUs (AMD EPYC).", "HSE06 single point (8 atoms, 36 k-points): 10 s on 16 vCPUs (AMD EPYC).", "HSE06+SOC single point (8 atoms, 36 k-points): 23 s on 16 vCPUs (AMD EPYC).", "Together these used 12 vCPU-minutes."]}}